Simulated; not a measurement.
{"formula": "BaSr4Mo5O15", "space_group": "P4/mmm", "property": "band gap", "method": {"name": "HSE06, without phonons or spin–orbit coupling", "program": "dft", "known_error": "In our tests HSE06 left no gap in two magnets that are measured to have one of about 1 eV or more."}, "notes": ["The calculation keeps the crystal's symmetry, so it could miss a gap that needs orbitals or charges to order, or atoms to pair.", "Spin–orbit coupling, which is left out, can open a gap in a partly filled 4d or 5d shell.", "An atomic sphere holds only a third to three quarters of a 4d or 5d ion's spin.", "The remaining notes are on the crystal's structure and ground state.", "r²SCAN+U can choose the wrong magnetic order, or give one to a crystal that really has none."], "caution": "The crystal's structure or ground state is in some doubt; see the notes after the results.", "values": {"band_gap_eV": 0.0, "sizes_of_the_largest_moments_within_atomic_spheres_μB": {"Mo": 1.16}}, "structure": {"cell": {"a": 4.054, "c": 19.849}, "sites": [["Ba", "1a", 0, 0, 0], ["Sr", "2g", 0, 0, 0.2012], ["Sr", "2g", 0, 0, 0.4044], ["Mo", "1d", 0.5, 0.5, 0.5], ["Mo", "2h", 0.5, 0.5, 0.1041], ["Mo", "2h", 0.5, 0.5, 0.3025], ["O", "1c", 0.5, 0.5, 0], ["O", "2e", 0, 0.5, 0.5], ["O", "2h", 0.5, 0.5, 0.2074], ["O", "2h", 0.5, 0.5, 0.3982], ["O", "4i", 0, 0.5, 0.1077], ["O", "4i", 0, 0.5, 0.303]], "relaxed_in": "r²SCAN+U (U = 2.7 eV on Mo)", "starting_structure": "a guess, made by putting other elements into another crystal's structure, and relaxing or resizing it with learned potentials"}, "ground_state": {"method": "r²SCAN+U", "program": "dft", "energy_above_hull_meV_per_atom": 29, "band_gap_eV": 0.0, "magnetic_order": "antiferromagnetic", "kind_of_order_is_decided_in_this_method": false}, "notes_on_the_results": {"notes": ["The remaining notes are on the crystal's structure and ground state.", "The magnetic order is undecided, since a last start reached a state below the one that is given, and no other orders were tried there.", "Relaxed from bonds that are long and short in turn from ion to ion, which the starting structure's symmetry forbids, the crystal reaches a state with opposed spins that lies 56 meV per Mo below the state that is given. That shifts atoms by up to 0.09 Å, and the gain includes any tilts or other moves that come with it. So it would distort, and the values are the undistorted crystal's.", "The crystal comes out as a metal with its U, which suits insulators: a U favours moments, and an order of charges or orbitals that would open a gap can be missed."]}, "run_times": {"this_property": ["HSE06 single point with band energies, 2 runs (50 atoms, 9 k-points, bands at 8 k-points, spin-polarised): 60 s to 3.0 min each on 32 vCPUs (AMD EPYC).", "PBEsol+U single point, 8 runs (50 atoms, 9 k-points, spin-polarised): 22 to 40 s each on 4 vCPUs (AMD EPYC), summing to 3.8 min.", "PBEsol+U search for the lowest filling of the orbitals (50 atoms, 9 k-points, spin-polarised, light settings): 5.7 min on 16 vCPUs (AMD EPYC).", "Together these used 3.9 vCPU-hours."]}}